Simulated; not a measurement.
{"formula": "Zr3NiPt2Ga2Al", "space_group": "Amm2", "property": "Bader charges", "method": {"name": "r²SCAN, with Bader's analysis of the density", "program": "our DFT code", "known_error": "In our tests on over 100 crystals, our DFT code's and VASP's mean charges of an element differed by 0.01 e in the median, and by about 0.3 e at most, in perchlorates, where our DFT code's match a calculation with all the electrons."}, "notes": ["A Bader charge is not an oxidation state: in a salt it's usually smaller, and in an alloy it also counts how the atoms share the space.", "Our own script averages the atoms' charges, and gives any maximum of the density on a bond between two like atoms of a non-metal or metalloid to those atoms.", "Electrons between the atoms, as in an electride, count as an atom's unless the density has a maximum there.", "The values leave out spin–orbit coupling."], "structure": {"cell": {"a": 3.543, "b": 12.282, "c": 7.027}, "sites": [["Zr", "2a", 0, 0, 0], ["Zr", "4d", 0, 0.1987, 0.4113], ["Ni", "2a", 0, 0, 0.6078], ["Pt", "4e", 0.5, 0.1641, 0.1112], ["Ga", "4e", 0.5, 0.1249, 0.7295], ["Al", "2b", 0.5, 0, 0.3634]], "relaxed_in": "r²SCAN", "starting_structure": "a calculated one from the Open Quantum Materials Database"}, "values": {"mean_charges_e": {"Zr": 1.72, "Ni": -1.65, "Pt": -2.31, "Ga": -0.16, "Al": 1.43}, "mean_basin_volumes_Å3": {"Zr": 13.6, "Ni": 18.6, "Pt": 26.0, "Ga": 16.2, "Al": 9.1}}, "ground_state": {"method": "r²SCAN", "program": "our DFT code", "energy_above_hull_meV_per_atom": 9, "magnetic_order": "none"}, "run_times": {"this_property": ["Our DFT code, r²SCAN single point with Bader charges (9 atoms, 576 k-points): 63 s on 4 vCPUs (AMD EPYC)."]}}